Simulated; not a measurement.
{"formula": "Sr2GeO4", "space_group": "Fddd", "property": "point defect", "of": {"defect": "F on O's site"}, "method": {"name": "r²SCAN supercell at one k-point, searched from several starting structures in PBEsol, corrected for its size, and set against HSE06's band edges", "program": "VASP 6.6.1, with our DFT code for the band edges and the permittivity, and pydefect 0.10.1 for the correction"}, "notes": ["Charges from +1 to −1 were calculated, in a supercell of 56 atoms whose images lie 10.5 Å apart. There, at one mean-value k-point, away from Γ, VASP relaxed eleven defect structures with PBEsol, and then, with r²SCAN, the best at each charge that the defect held. A relaxation stops, often at its first step in the second functional, once it is predicted to gain under 4 meV more in the first or 8 meV in the second, and that gain is counted. One that runs out of steps may have up to 50 meV left. The size correction (after Kumagai and Oba) uses a static permittivity of 7.5 to 9.4 by axis.", "The remaining notes are on the crystal's structure and ground state.", "The gap in r²SCAN is typically 20 to 30% too narrow, by our tests."], "caution": "Some of these results are doubtful; see the notes after them.", "values": {"host_band_gap_eV": 5.23, "stable_charges": [1, -1], "transition_levels": [{"charges": "+1/-1", "above_valence_band_eV": 3.74, "below_conduction_band_eV": 1.49}], "formation_energy_with_fermi_level_at_valence_band_top_eV": {"+1": -1.92, "0": 2.08, "-1": 5.56}, "formation_energy_with_fermi_level_in_mid_gap_eV": 0.69, "growth_for_these_energies": {"favours_the_defect": "most", "chemical_potentials_from_elements_at_0_K_eV": {"F": -4.67, "O": -3.07}, "in_equilibrium_with": ["elemental Ge", "solid SrF₂ from the Materials Project"]}, "capture_of_a_carrier": {"charge_before": -1, "captures": "hole", "zero_phonon_line_eV": 3.48, "relaxation_energy_eV": 1.43, "mean_phonon_energy_meV": 47, "huang_rhys_factor": 30.3, "classical_barrier_to_nonradiative_capture_eV": 0.73, "emission_peak_if_radiative_eV": 2.04, "emission_width_at_300_K_eV": 0.72}}, "structure": {"origin_choice": 2, "cell": {"a": 6.574, "b": 10.463, "c": 13.05}, "sites": [["Sr", "16f", 0.125, 0.439, 0.125], ["Ge", "8a", 0.125, 0.125, 0.125], ["O", "32h", 0.0327, 0.2689, 0.4441]], "relaxed_in": "r²SCAN", "starting_structure": "a calculated one from the Alexandria database"}, "ground_state": {"method": "r²SCAN", "program": "our DFT code", "energy_above_hull_meV_per_atom": 22, "magnetic_order": "none"}, "notes_on_the_results": {"notes": ["Aligned by the mean electrostatic potential, HSE06's valence-band top lies 0.80 eV below r²SCAN's, and its conduction-band bottom 0.27 eV above r²SCAN's, whose gap is 4.17 eV with the supercell's settings. Unless it is said below, a deep level stays put while those edges move, so its depth changes by that edge's shift.", "The level (+1/−1) takes more than one electron at once (negative U), and there the charge 0 lies 0.27 eV higher.", "At a charge of +1, it has 1 Ge at 1.91 Å and 3 Sr at 2.57 to 2.72 Å, where O had 1 Ge at 1.77 Å and 3 Sr at 2.48 to 2.57 Å. At a charge of −1, it has 4 Sr at 2.31 to 2.52 Å and 3 O at 2.45 to 2.78 Å, where O had 1 Ge at 1.77 Å and 3 Sr at 2.48 to 2.57 Å (of which 1 Ge is now 3.13 Å away), and lies 1.5 Å off the site.", "At a charge of −1 the defect can capture a hole from the valence-band top, which frees 3.48 eV. The atoms then move, by 6.6 amu^½ Å in mass-weighted distance, and give 1.43 eV to phonons, so the emission peaks at 2.04 eV. Of that relaxation, 0.40 eV is the correction for the cell's size, mostly for the ions' polarisation beyond it. The motion and its forces are only those within the cell. By the forces that set off that motion, the phonons' mean energy is 47 meV, and so the Huang–Rhys factor is 30. That makes the band 0.61 eV wide at half its height in the cold, and 0.72 eV at 300 K. The two states' parabolas cross 0.73 eV up, which is the classical barrier to capture without light. Any error in HSE06's gap passes into these energies. This capture is at the level (0/−1), 3.48 eV above the valence-band top and 1.76 eV below the conduction-band bottom. That isn't among the levels above, since the state at a charge of 0 misses being stable by 0.27 eV where it comes nearest. In that state, with one unpaired electron and 61% of the atoms' spin on one Ge and one O, it has 1 Ge at 2.36 Å, 3 Sr at 2.38 to 2.47 Å and 1 O at 2.77 Å, where O had 1 Ge at 1.77 Å and 3 Sr at 2.48 to 2.57 Å, and lies 0.6 Å off the site. Stiff modes rule the phonons' mean energy, so the Huang–Rhys factor is a lower bound. The hole is taken from its band's edge, though by this method it first traps itself in this crystal, by 0.73 eV, which would lower the zero-phonon line by as much. In our tests in GaN, this method's emission peaks were 0.15 to 0.9 eV too low.", "F₂ and O₂ are taken as no richer than at 1000 K and 1 bar, and all else is at 0 K. With the Fermi level less than 1.92 eV above the valence-band top its energy is below zero, so it would form until it had pushed the Fermi level back.", "Only the nearest neighbours are listed, so longer bonds may be left out. HSE06 often makes so wide a gap too narrow, by a few tenths of an eV or, in the widest, by over 2 eV, so levels may lie further from one edge or both than is given, and one just inside the true gap may be missed. The edges' error also passes into the formation energies of charged states, and of those with a shallow or localised carrier.", "The remaining notes are on the crystal's structure and ground state.", "The crystal lies 22 meV per atom above another structure of this formula, one from the Materials Project in space group Pna2_1."], "on_the_method": {"known_error": "Twenty donors' levels were 0.15 eV from measured ones on average, but the seven deeper than 0.1 eV were 0.4 off and the worst 1.4; formation energies were 0.5 eV off for Schottky and Frenkel pairs, nearly all in halides, and a like calculation of neutral oxygen vacancies was 0.8 eV off."}}, "run_times": {"this_property": ["Our DFT code, r²SCAN single point (14 atoms, 45 k-points): 10 s on 4 vCPUs (AMD EPYC).", "Our DFT code, HSE06 single point with band energies (14 atoms, 3×3×3 k-mesh, bands at 2 k-points): 27 s on 16 vCPUs (AMD EPYC).", "Our DFT code, r²SCAN single point with band energies (14 atoms, 5×5×5 k-mesh, bands at 4 k-points): 11 s on 4 vCPUs (AMD EPYC).", "Our DFT code, r²SCAN DFPT Γ-point phonons, permittivity and Born charges with their ground state (14 atoms, 45 k-points, further k-points of its own for the field's response): 28 s on 16 vCPUs (AMD EPYC).", "pydefect, finite-size charge corrections, 11 runs: 2 to 3 s each on 4 vCPUs (AMD EPYC), summing to 26 s.", "Its runs, timed or not, include those on the perfect crystal, and any on an element, but not those behind its hull of competing phases."]}}